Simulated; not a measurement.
{"formula": "Cu2ZnSiTe4", "space_group": "I-42m", "property": "point defect", "of": {"defect": "Al on Si's site"}, "method": {"name": "r²SCAN+rVV10 supercell at one k-point, searched from several starting structures in PBEsol, corrected for its size, and set against HSE06's band edges, with the energies of the states that are stable or nearly so from a larger supercell of 128 atoms", "program": "VASP 6.6.1, with our DFT code for the band edges and the permittivity, and pydefect 0.10.1 for the correction", "known_error": "Twenty-four acceptors' levels were 0.26 eV from measured ones on average, and mostly too deep; formation energies were 0.5 eV off for Schottky and Frenkel pairs, nearly all in halides, and a like calculation of neutral oxygen vacancies was 0.8 eV off; those tests had no larger supercell, with which 21 acceptors' error fell from 0.22 to 0.16 eV."}, "notes": ["Charges from +1 to −1 were calculated, in a supercell of 48 atoms whose images lie 11.1 Å apart. There, at one mean-value k-point, away from Γ, VASP relaxed seven defect structures with PBEsol, and then, with r²SCAN+rVV10, the best at each charge that the defect held. A relaxation stops, often at its first step in the second functional, once it is predicted to gain under 4 meV more in the first or 8 meV in the second, and that gain is counted. One that runs out of steps may have up to 50 meV left. The size correction (after Kumagai and Oba) uses a static permittivity of 12.6 to 12.7 by axis.", "Only the nearest neighbours are listed, so longer bonds may be left out.", "The remaining notes are on the crystal's structure and ground state.", "r²SCAN+rVV10 puts Cu's and Ag's filled d levels too high, so such a compound's gap is typically 0.6 to 1.1 eV too narrow, and can close.", "With spin–orbit coupling a gap in r²SCAN+rVV10 is usually too narrow, so it needn't be nearer the real one than the gap without."], "values": {"host_band_gap_eV": 1.03, "stable_charges": [0, -1], "transition_levels": [{"charges": "0/-1", "above_valence_band_eV": 0.04, "below_conduction_band_eV": 0.99, "kind": "shallow acceptor"}], "formation_energy_with_fermi_level_at_valence_band_top_eV": {"0": 0.43, "-1": 0.47}, "formation_energy_with_fermi_level_in_mid_gap_eV": -0.05, "growth_for_these_energies": {"favours_the_defect": "most", "chemical_potentials_from_elements_at_0_K_eV": {"Al": -1.2, "Si": -0.02}, "in_equilibrium_with": ["the phases into which the crystal would decompose, in its place", "solid Cu₃SiTe₄ from Alexandria", "solid CuZn₂AlTe₄ from our own calculations"]}}, "structure": {"cell": {"a": 5.947, "c": 11.842}, "sites": [["Cu", "4d", 0, 0.5, 0.25], ["Zn", "2a", 0, 0, 0], ["Si", "2b", 0, 0, 0.5], ["Te", "8i", 0.2422, 0.2422, 0.3703]], "relaxed_in": "r²SCAN+rVV10", "starting_structure": "a calculated one from the Materials Project"}, "ground_state": {"method": "r²SCAN+rVV10", "program": "our DFT code", "energy_above_hull_meV_per_atom": 11, "magnetic_order": "none"}, "notes_on_the_results": {"notes": ["Aligned by the mean electrostatic potential, HSE06's valence-band top lies 0.42 eV below r²SCAN+rVV10's, and its conduction-band bottom 0.11 eV above r²SCAN+rVV10's, whose gap is 0.50 eV with the supercell's settings. These values leave out spin–orbit coupling, which narrows the ground state's gap by 0.17 eV. Unless it is said below, a deep level stays put while those edges move, so its depth changes by that edge's shift.", "With r²SCAN+rVV10, VASP also relaxed the states that are stable or nearly so in a larger supercell, of 128 atoms whose images lie 16.8 Å apart, and corrected them likewise. That changed their energies by +0.01 eV at −1. The results include those changes, while the structures and any other state's energy are the first cell's. Counting from the valence-band top, the first cell alone gave (0/−1) shallow, about 0.039 eV from the valence-band top by a hydrogen-like model.", "The level (0/−1) is shallow: no deeper state of its hole was found by a search that began in PBEsol, and a hydrogen-like model with a calculated band mass of 0.46 free-electron masses binds it by roughly 0.039 eV.", "At a charge of −1, it has 4 Te at 2.61 Å, where Si had 4 Te at 2.55 Å.", "These energies put the crystal 11 meV per atom above its competing phases of other formulas, which is within the functional's error, so it is taken as level with them, which narrows the chemical potentials' range or fixes them.", "With the Fermi level less than 0.56 eV below the conduction-band bottom its energy is below zero, so it would form until it had pushed the Fermi level back."]}, "run_times": {"this_property": ["Our DFT code, r²SCAN single point, 2 runs (8 atoms): 11 s (200 k-points) and 14 s (75 k-points) on 4 vCPUs (Intel Xeon).", "Our DFT code, r²SCAN single point with band energies, 3 runs (8 atoms): from 9 s (5×5×5 k-mesh, bands at 4 k-points) to 24 s (147 k-points, bands at 70 k-points) on 4 vCPUs (Intel Xeon 6975P-C), summing to 44 s.", "Our DFT code, HSE06 single point with band energies (8 atoms, 75 k-points, bands at 3 k-points): 61 s on 16 vCPUs (AMD EPYC).", "Our DFT code, r²SCAN DFPT Γ-point phonons, permittivity and Born charges with their ground state (8 atoms, 200 k-points, further k-points of its own for the field's response): 5.5 min on 4 vCPUs (Intel Xeon Platinum 8488C).", "pydefect, finite-size charge corrections, 7 runs: 2 to 3 s each on 4 vCPUs, summing to 17 s.", "Its runs, timed or not, include those on the perfect crystal, and any on an element, but not those behind its hull of competing phases."]}}